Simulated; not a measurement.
{"formula": "C14H15BrO3", "space_group": "P2_1", "property": "orbital make-up of the electronic states", "method": {"name": "r²SCAN+rVV10, with Löwdin's projections of the states", "program": "our DFT code", "known_error": "In our tests on 61 crystals, our DFT code and VASP agreed within 0.05 eV on a centre and 1 point on a share nine times in ten, but another choice of orbitals often changes a share by 10 to 60% of itself, and typically moves a centre by 0.1 eV, or by 0.3 for an early metal's d and 0.7 for a metal's p."}, "notes": ["Our DFT code projects the states on free atoms' orbitals, made orthogonal by Löwdin's method, and our own script averages over energy, so counts and shares are approximate.", "A shell's centre is the mean energy of the middle 80% of its filled states, over all its element's atoms, and its marks are the means around their 10% and 90% points. Its count includes its share of the bonds, so a formally empty shell has one too.", "What a shell has below the lowest energy that is counted, as in the 2s bands of N, O and F, is left out, so its count can be short.", "Energies are from the valence-band top, and states are counted down to −12 eV. A shell may have gaps between its marks, so its centre is a mean and needn't be a level. Weight in a distant band can pull a mark far out, and the centre too.", "The shares of the highest filled and the lowest empty state are means over any states that are degenerate with them. Those within 0.3 eV can differ, since a flatter band nearby can outweigh that state.", "The rest of the states lies in shells that aren't named, such as most elements' outer s, or in no orbital, as between the atoms.", "These states are calculated without spin–orbit coupling, which would split Br 4p.", "The remaining notes are on the crystal's structure and ground state.", "In a crystal of molecules, the gap in r²SCAN+rVV10 was typically 35 to 45% narrower than by G₀W₀ in our tests."], "values": {"filled_shells": {"C 2p": {"electrons_per_atom": 2.8, "centre_eV": -4.47, "lower_mark_eV": -9.1, "upper_mark_eV": -1.1}, "H 1s": {"electrons_per_atom": 0.7, "centre_eV": -4.74, "lower_mark_eV": -9.3, "upper_mark_eV": -1.8}, "O 2p": {"electrons_per_atom": 4.5, "centre_eV": -3.79, "lower_mark_eV": -7.5, "upper_mark_eV": -0.6}, "Br 4p": {"electrons_per_atom": 5.1, "centre_eV": -1.35, "lower_mark_eV": -4.3, "upper_mark_eV": -0.5}}, "shares_within_0.3_eV_of_the_valence_band_top_percent": {"O 2p": 71, "C 2p": 20, "Br 4p": 3, "H 1s": 1, "the rest": 6}, "shares_within_0.3_eV_of_the_conduction_band_bottom_percent": {"C 2p": 68, "O 2p": 28, "the rest": 3}, "shares_of_the_highest_filled_state_percent": {"O 2p": 67, "C 2p": 23, "Br 4p": 4, "H 1s": 1, "the rest": 5}, "shares_of_the_lowest_empty_state_percent": {"C 2p": 68, "O 2p": 28, "the rest": 3}}, "structure": {"cell": {"a": 7.708, "b": 10.75, "c": 8.448, "beta": 116.17}, "sites": [["C", "2a", 0.0256, 0, 0.3384], ["C", "2a", 0.0509, 0.7408, 0.3542], ["C", "2a", 0.0944, 0.3008, 0.621], ["C", "2a", 0.1079, 0.4302, 0.6291], ["C", "2a", 0.1708, 0.9405, 0.3128], ["C", "2a", 0.1845, 0.8107, 0.3204], ["C", "2a", 0.2163, 0.3483, 0.101], ["C", "2a", 0.2432, 0.209, 0.1235], ["C", "2a", 0.3371, 0.7518, 0.2861], ["C", "2a", 0.3755, 0.6132, 0.3284], ["C", "2a", 0.4016, 0.4142, 0.2184], ["C", "2a", 0.4032, 0.1661, 0.0754], ["C", "2a", 0.4089, 0.7361, 0.8184], ["C", "2a", 0.4398, 0.8769, 0.833], ["H", "2a", 0.014, 0.1007, 0.3304], ["H", "2a", 0.0599, 0.6401, 0.3592], ["H", "2a", 0.1073, 0.1613, 0.0431], ["H", "2a", 0.2002, 0.2475, 0.5978], ["H", "2a", 0.1666, 0.3775, 0.9644], ["H", "2a", 0.2234, 0.4757, 0.6108], ["H", "2a", 0.2761, 0.9917, 0.2867], ["H", "2a", 0.2836, 0.1866, 0.2619], ["H", "2a", 0.3017, 0.7117, 0.8649], ["H", "2a", 0.3073, 0.9262, 0.7467], ["H", "2a", 0.3512, 0.7083, 0.6801], ["H", "2a", 0.3577, 0.1804, 0.9343], ["H", "2a", 0.4251, 0.0662, 0.1004], ["H", "2a", 0.4426, 0.3933, 0.3569], ["H", "2a", 0.4806, 0.9069, 0.9686], ["O", "2a", 0.371, 0.548, 0.1931], ["O", "2a", 0.417, 0.5745, 0.4753], ["O", "2a", 0.4432, 0.8077, 0.2384], ["Br", "2a", 0.0043, 0.4004, 0.1586]], "relaxed_in": "r²SCAN+rVV10", "starting_structure": "a measured one from the Crystallography Open Database"}, "ground_state": {"method": "r²SCAN+rVV10", "program": "our DFT code", "energy_above_hull_meV_per_atom": 184, "magnetic_order": "none"}, "run_times": {"this_property": ["Our DFT code, r²SCAN+rVV10 single point with density of states (66 atoms, 48 k-points, 384-point k-mesh for the density of states): 6.8 min on 16 vCPUs (Intel Xeon)."]}}